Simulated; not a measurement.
{"step": "Ga–O + H₂ → Ga–H + H–O", "site": "one of the stack's own Ga–O bonds", "place": "0.0 Å into the GaN from interface 1, the Ga face, (0001), of GaN under SiO₂", "stack": "SiO₂ on the polar faces of GaN", "series": ["the reactions of one bond (at Ga136–O153, one of the stack's own Ga–O bonds) in a stack of SiO₂ on the polar faces of GaN, by the reagent", "the step X–Y + H₂ → X–H + H–Y (X and Y are the bond's own atoms), at the bonds of one interface in a stack of SiO₂ on the polar faces of GaN, at interface 1, the Ga face, (0001), of GaN under SiO₂"], "model": "The clean cell has 266 atoms and is 11.5 × 11.5 Å in the plane. It repeats 12 Å of GaN and 13 Å of amorphous SiO₂, with no vacuum. In the plane the GaN has r²SCAN's lattice constant (a = 3.184 Å). The film is one small, fully bonded network of about 2.3 g/cm³, which stands in for the glass. Interface 1 has 12 Ga–O bonds to the film. Interface 2 has seven N–Si and four N–Ga bonds to the film, with four Ga atoms in the film beside it. Both faces' bonding was chosen by counting electrons, to fill every bond and to offset the crystal's polarisation. The cell has one threefold Ga atom and three threefold O atoms. The cell is one of 48 networks that were annealed by switching bonds under a model of springs, with six H atoms on chosen sorts of site. The learned potential PET-MAD relaxed the lowest, and r²SCAN chose among eight for a low energy, a clean gap, a small field in the channel and a usual density. The cell was aged until 47 anneals and pushes with PET-MAD proposed nothing that r²SCAN put 0.01 eV lower. r²SCAN then relaxed its atoms and its period. A real interface has many local structures, and this is only one.", "method": "Plane-wave PAW DFT in our DFT code, with waves that fade out about a cutoff of 510 eV and end at 561, the one k-point (¼, ¼, ¼) and 0.01 eV of Gaussian smearing. A model of springs sketched routes for this step, with its possible partners and the sides from which they meet. PET-MAD and another learned potential followed those, and proposed 2 routes. The meta-GGA r²SCAN took a single point at each one's top, and relaxed the ends of each, with all atoms free in a fixed lattice. It ran a climbing-image nudged elastic band of five inner images on 1 of them. The screened hybrid HSE06 then relaxed that route's ends and band again. The values in the double range-separated hybrid HISS are single points on HSE06's structures. The values in r²SCAN+rVV10 and the GGA RPBE are single points on r²SCAN's structures. The periodic images of each stage's fitted dipole are removed by this study's own model of layered dielectrics. Every functional's start, top and end were solved with a search for lower electronic states. This is one step at one site of one model, and another mechanism can be lower. The energies have no vibrations, tunnelling or temperature.", "known_errors": "Against 10 measured activation energies of H₂'s reaction with dangling bonds and of the H's loss, with zero-point terms, HSE06 was 0.35 eV off on average (16% of their size). That missed our marks, but beat predicting no change between like cases. The others' mean misses were: HISS 0.36 eV (17%), r²SCAN 0.39 eV (18%). At the Si and Ge of a channel, its barriers counted from H₂ in the gas were on average 0.33 eV too low (21%), and its energies to free an H atom 0.48 eV too high (18%). Some of the measured barriers count from H₂ dissolved in the oxide, which could move that first error by 0.1 eV (6%) either way. Those are all in Si, SiGe, SiC or SiO₂, and no other material's, passivant's or step's energy was checked. In 162 cases drawn at random, a wider search from another seed found a top over 0.1 eV lower in r²SCAN for 11, by up to 1.05 eV (65% of its barrier). In 124 cases, VASP's r²SCAN barrier on the same structures differed by 0.01 eV on average (0.9%).", "notes": ["In HSE06 and r²SCAN the program warned that an end may lie above its minimum, which would make the barrier from it too low."], "conventions": "The reaction energy is the end's less the start's. Each is this route's own local minimum, with the reactants or the products side by side, and their lowest form can lie well under it. Atoms keep their numbers in the clean stack, but for added ones and the site's own H, which follow those, and z runs across the layers. Each near atom is given in one periodic image, so a bond may cross the cell's edge. An IAO charge is an atom's charge in our DFT code's intrinsic atomic orbitals.", "bonds_in_HSE06": {"broken": ["Ga136–O153", "H267–H268"], "formed": ["Ga136–H267", "O153–H268"]}, "barrier_eV": {"HSE06": 0.09, "HISS": 0.07, "r²SCAN": 0.11, "r²SCAN+rVV10": 0.12, "RPBE": 0.16}, "reverse_barrier_eV": {"HSE06": 0.99, "HISS": 1.07, "r²SCAN": 0.94, "r²SCAN+rVV10": 0.94, "RPBE": 0.95}, "reaction_energy_eV": {"HSE06": -0.9, "HISS": -1.0, "r²SCAN": -0.83, "r²SCAN+rVV10": -0.82, "RPBE": -0.79}, "eV over the neutral site alone and H₂ in the gas": {"start": {"HSE06": 0.06, "HISS": 0.02, "r²SCAN": -0.03, "r²SCAN+rVV10": -0.14, "RPBE": 0.28}, "top": {"HSE06": 0.15, "HISS": 0.09, "r²SCAN": 0.08, "r²SCAN+rVV10": -0.02, "RPBE": 0.44}, "end": {"HSE06": -0.84, "HISS": -0.98, "r²SCAN": -0.86, "r²SCAN+rVV10": -0.96, "RPBE": -0.51}}, "agreement_of_the_functionals": {"spread_of_the_barrier": "0.09 eV, or 100% of HSE06's barrier", "all_give_the_reaction_energy_one_sign": true}, "paths": {"HSE06": {"distance_along_it_angstrom": [0.0, 0.56, 1.55, 2.32, 3.21, 4.16, 5.32], "uncorrected_energy_eV": [0.0, 0.02, -0.02, -0.03, 0.09, -0.62, -0.89], "lengths_angstrom": {"Ga136–O153": [2.2, 2.44, 2.84, 2.99, 3.01, 3.09, 3.06], "Ga136–H267": [2.94, 2.83, 2.38, 2.11, 1.8, 1.56, 1.55], "O153–H268": [2.5, 2.46, 2.37, 2.14, 1.5, 0.97, 0.97], "H267–H268": [0.75, 0.75, 0.76, 0.77, 0.86, 1.81, 2.95]}}, "r²SCAN": {"distance_along_it_angstrom": [0.0, 1.04, 2.11, 3.21, 3.96, 4.67, 5.42], "uncorrected_energy_eV": [0.0, 0.01, -0.01, 0.11, -0.48, -0.66, -0.83], "lengths_angstrom": {"Ga136–O153": [2.19, 2.7, 2.94, 3.03, 3.06, 3.09, 3.06], "Ga136–H267": [2.92, 2.63, 2.19, 1.8, 1.57, 1.55, 1.54], "O153–H268": [2.51, 2.41, 2.26, 1.53, 0.99, 0.97, 0.98], "H267–H268": [0.75, 0.75, 0.76, 0.86, 1.61, 2.24, 2.97]}}}, "hydrogen's_vibrations_in_r²SCAN": {"moving_atoms_with_all_others_held": ["H267", "H268"], "harmonic_modes_per_cm": {"start": [196, 272, 364, 448, 474, 4331], "top": ["381i", 466, 1024, 1150, 1371, 2654], "end": [467, 571, 697, 1053, 2018, 3401], "H₂ in the gas": [4437]}, "zero_point_energy_to_add_eV": {"barrier": {"H": 0.036, "D": 0.026}, "top_over_H₂_in_the_gas": {"H": 0.14, "D": 0.1}, "reverse_barrier": {"H": -0.096, "D": -0.068}, "reaction_energy": {"H": 0.132, "D": 0.093}}}, "rates": {"about": "Estimates as (kT/h) exp(−barrier/kT), with any zero-point term above, and with no entropy or tunnelling. They are for atoms that already lie as at that end, so the supply of a reactant isn't in them. A barrier under 0.15 eV has none, nor has a path with no top between its ends, or an end that is held or that lies over a dip. The isotope ratio is from the harmonic partition functions of the modes above. An error of 0.1 eV is a factor of 18 at 125 °C, and of 6 at 400 °C.", "forward at 125 °C": {"log10_per_second": {"r²SCAN+rVV10": 10.9, "RPBE": 10.4}, "spread_in_decades": 0.5, "rate_over_that_with_D_for_every_moving_H": 1.5}, "forward at 400 °C": {"log10_per_second": {"r²SCAN+rVV10": 12.0, "RPBE": 11.7}, "spread_in_decades": 0.3, "rate_over_that_with_D_for_every_moving_H": 1.7}, "reverse at 125 °C": {"log10_per_second": {"HSE06": 1.6, "HISS": 0.6, "r²SCAN": 2.2, "r²SCAN+rVV10": 2.2, "RPBE": 2.1}, "spread_in_decades": 1.6, "rate_over_that_with_D_for_every_moving_H": 2.7}, "reverse at 400 °C": {"log10_per_second": {"HSE06": 6.5, "HISS": 5.9, "r²SCAN": 6.8, "r²SCAN+rVV10": 6.8, "RPBE": 6.8}, "spread_in_decades": 0.9, "rate_over_that_with_D_for_every_moving_H": 2.0}}, "electrons_in_HSE06": {"gap of GaN, eV": 3.21, "start": {"iao_charges": {"H267": 0.01, "H268": 0.02, "Ga136": 0.95, "O153": -0.82}}, "top": {"iao_charges": {"H267": -0.04, "H268": 0.2, "Ga136": 0.85, "O153": -0.84}}, "end": {"iao_charges": {"H267": -0.12, "H268": 0.43, "Ga136": 0.66, "O153": -0.74}}}, "ends_in_HSE06": {"start": [{"atom": "H267", "bonds_angstrom": {"H268": 0.749}}, {"atom": "H268", "bonds_angstrom": {"H267": 0.749}}, {"atom": "Ga136", "bonds_angstrom": {"N129": 1.903, "N121": 1.939, "N122": 1.972, "O153": 2.197}, "bond_angles_degrees": [76.4, 98.3, 107.1, 109.9, 117.4, 144.6]}, {"atom": "O153", "bonds_angstrom": {"Si185": 1.665, "Ga150": 1.979, "Ga136": 2.197}, "bond_angles_degrees": [87.4, 109.5, 121.2]}], "end": [{"atom": "H267", "bonds_angstrom": {"Ga136": 1.547}}, {"atom": "H268", "bonds_angstrom": {"O153": 0.974}}, {"atom": "Ga136", "bonds_angstrom": {"H267": 1.547, "N122": 1.97, "N129": 1.98, "N121": 2.006}, "bond_angles_degrees": [105.5, 105.9, 107.3, 110.6, 111.1, 116.4]}, {"atom": "O153", "bonds_angstrom": {"H268": 0.974, "Si185": 1.714, "Ga150": 1.994}, "bond_angles_degrees": [116.8, 120.2, 121.4]}]}, "near_atoms_in_HSE06_angstrom": {"start": {"H268": [1.53, -0.07, 0.67], "H267": [1.82, 0.61, 0.8], "O153": [-0.74, -0.68, -0.2], "Ga136": [0.26, 0.6, -1.69], "Si185": [-1.85, -0.04, 0.87], "O228": [-1.07, 0.71, 2.07], "N129": [-1.43, 0.21, -2.49], "Ga150": [-1.68, -1.54, -1.71], "N121": [1.74, -0.58, -2.12], "O238": [-2.72, 1.02, 0.04], "Ga142": [1.35, -2.42, -1.47], "O154": [1.75, -2.67, 0.28], "O226": [0.81, 2.53, 2.32], "Si189": [-0.76, 2.23, 2.55], "Ga145": [-2.74, 1.44, -1.72], "N122": [0.72, 2.45, -2.17], "N135": [-0.43, -2.96, -2.14], "O243": [-2.74, -1.3, 1.38], "H156": [2.54, 2.97, -0.06], "Ga137": [3.55, 0.07, -1.65], "O266": [3.35, 1.97, 1.97], "Ga148": [-0.56, 3.87, -1.78], "Ga138": [2.53, 3.02, -1.59], "O263": [3.8, -1.81, 1.61], "O235": [-0.72, -2.58, 3.49], "Si198": [2.31, 3.07, 2.56], "Ga106": [1.72, -0.59, -4.16], "O151": [4.7, 1.1, -0.17]}, "top, those over 0.1 Å from the start": {"H268": [0.0, 0.0, 0.0], "H267": [0.54, 0.68, -0.01], "O153": [-1.07, -1.05, 0.08], "Ga136": [0.45, 0.75, -1.8], "Si185": [-2.1, -0.17, 1.01], "O228": [-1.21, 0.64, 2.1], "N129": [-1.29, 0.22, -2.36], "O238": [-2.85, 0.89, 0.07], "O154": [1.64, -2.75, 0.26], "O226": [0.76, 2.4, 2.31], "Si189": [-0.83, 2.15, 2.56], "N122": [0.81, 2.57, -2.27], "O243": [-3.1, -1.27, 1.64], "O266": [3.29, 1.88, 1.93], "Ga138": [2.61, 3.07, -1.63], "O263": [3.62, -1.81, 1.62], "O235": [-0.84, -2.59, 3.52], "Si198": [2.26, 2.98, 2.54]}, "end, those over 0.1 Å from the start": {"H268": [-0.42, -1.81, 0.57], "H267": [0.48, 0.95, 0.0], "O153": [-1.09, -1.24, 0.15], "Ga136": [0.46, 0.8, -1.53], "Si185": [-2.09, -0.2, 1.08], "O228": [-1.19, 0.6, 2.15], "N129": [-1.25, 0.2, -2.34], "O238": [-2.77, 0.77, 0.02], "O154": [1.47, -2.69, 0.3], "O226": [0.74, 2.42, 2.36], "Si189": [-0.83, 2.14, 2.57], "Ga145": [-2.64, 1.41, -1.69], "N122": [0.83, 2.57, -2.3], "O243": [-3.1, -1.29, 1.69], "H156": [2.63, 3.01, -0.12], "O266": [3.27, 1.9, 1.92], "Ga138": [2.6, 3.07, -1.65], "O263": [3.59, -1.81, 1.56], "O235": [-0.86, -2.57, 3.48], "Si198": [2.24, 2.99, 2.54]}}, "run_times": ["r²SCAN relaxation in our DFT code (266 atoms): 59 s on 16 vCPUs (AMD EPYC).", "r²SCAN single point with a search for lower states in our DFT code, 4 runs (266 to 268 atoms): 203 to 378 s each on 16 vCPUs (AMD EPYC, Intel Xeon).", "sketches of the reaction's routes from a model of springs: 4 s on 2 vCPUs (AMD EPYC).", "searches for saddles and their ends with a learned potential, and not DFT (268 atoms): 18 s on one shared H100.", "r²SCAN single point in our DFT code, 2 runs (268 atoms): 84 to 100 s each on 16 vCPUs (Intel Xeon).", "r²SCAN relaxation of a reaction's end in our DFT code, 4 runs (268 atoms): 132 to 297 s each on 16 vCPUs (AMD EPYC, Intel Xeon).", "search of the reaction's routes with the learned potential PET-MAD (268 atoms): 882 s on 16 vCPUs (AMD EPYC).", "r²SCAN elastic band in our DFT code (268 atoms): 3,111 s on 16 vCPUs (Intel Xeon).", "HSE06 relaxation in our DFT code (266 atoms): 371 s on 16 vCPUs (AMD EPYC).", "HSE06 single point with a search for lower states in our DFT code (266 atoms): 41 s on one H200.", "HSE06 relaxation of a reaction's end in our DFT code (268 atoms): 297 s on 16 vCPUs (AMD EPYC).", "HSE06 relaxation of a reaction's end in our DFT code (268 atoms): 15 s on one H100.", "HSE06 elastic band in our DFT code (268 atoms): 3,333 s on 32 vCPUs (AMD EPYC).", "HSE06 single point with a search for lower states in our DFT code, 3 runs (268 atoms): 680 to 1,968 s each on 32 vCPUs (AMD EPYC, Intel Xeon).", "HISS single point with a search for lower states in our DFT code, 3 runs (268 atoms): 810 to 1,498 s each on 32 vCPUs (AMD EPYC, Intel Xeon).", "HISS single point with a search for lower states in our DFT code (266 atoms): 93 s on one H200.", "RPBE single point with a search for lower states in our DFT code, 4 runs (266 to 268 atoms): 113 to 256 s each on 16 vCPUs (AMD EPYC, Intel Xeon).", "r²SCAN+rVV10 single point with a search for lower states in our DFT code, 4 runs (266 to 268 atoms): 154 to 204 s each on 16 vCPUs (AMD EPYC, Intel Xeon).", "r²SCAN displacements of hydrogen in our DFT code, 3 runs (268 atoms): 432 to 995 s each on 16 vCPUs (Intel Xeon)."]}